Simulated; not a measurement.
{"formula": "Y3Al5O12", "space_group": "Ia-3d", "property": "a dopant's or impurity's charge states, levels and formation energy", "of": {"defect": "W on Al's site", "site": ["Al", "16a", 0, 0, 0]}, "series": ["Guests on Al's site in Y3Al5O12 (Ia-3d)", "W on Al's site in different crystals"], "results": {"r²SCAN": {"method": {"name": "r²SCAN supercell at one k-point, searched from several starting structures in PBEsol, corrected for its size, and set against HSE06's band edges, with the energies of the states that are stable or nearly so from a larger supercell of 160 atoms", "program": "VASP 6.6.1 for the supercells and the alignment of the band edges, and our DFT code for the host's permittivities, gap in HSE06 and competing phases, with our own scripts for the search, the relaxations and the size correction", "known_error": "As it's run here, against 33 measured levels of 4d and 5d metals on a site (21 in Si or Ge), this method was 0.18 eV off on average, or 14% of the gap (35% at worst), and mostly too high, where guessing mid-gap is 26% off. Any that it didn't find in the gap (5) count as at its edge. That passed our mark. The tests of the method as it's run here weren't blind: the calculation, and our rules for which values count, were refined after results on those cases had been seen, though nothing was fitted to them. Formation energies were checked only for 8 interstitial 3d metals in Si, and were 0.43 eV (16%) from measured ones on average, and mostly too low.", "formation_energies": "They are VASP's, all lowered by 0.37 eV, which is our DFT code's difference from it on single points at a charge of +2, each with its own elements. That is because VASP's PAW files here are lighter. At a charge of 0 the shifted energy still lies about 0.21 eV below our DFT code's. The codes' difference can change with the guest's valence and bonds, so at another charge most of that shift may not apply."}, "values": {"host_band_gap_in_HSE06_eV": 6.25, "stable_charges": [3, 2, 1, 0, -1], "transition_levels": [{"charges": "+3/+2", "above_valence_band_eV": 2.55, "below_conduction_band_eV": 3.71}, {"charges": "+2/+1", "above_valence_band_eV": 3.43, "below_conduction_band_eV": 2.82}, {"charges": "+1/0", "above_valence_band_eV": 4.35, "below_conduction_band_eV": 1.91}, {"charges": "0/-1", "above_valence_band_eV": 5.97, "below_conduction_band_eV": 0.28}], "formation_energy_with_fermi_level_at_valence_band_top_eV": {"+3": -8.02, "+2": -5.47, "+1": -2.04, "0": 2.31, "-1": 8.28, "-2": 14.69, "-3": 21.39}, "formation_energy_with_fermi_level_in_mid_gap_eV": 0.78, "growth_for_these_energies": {"favours_the_defect": "most", "chemical_potentials_from_elements_at_0_K_eV": {"W": 0.0, "Al": -3.39}, "in_equilibrium_with": ["elemental W", "solid Al₂O₃ from the Materials Project", "solid Y₂WO₆ from the Materials Project"]}, "unpaired_electrons": {"+3": 0, "+2": 1, "+1": 2, "0": 3, "-1": 2}, "capture_of_a_carrier": {"charge_before": 1, "captures": "hole", "zero_phonon_line_eV": 3.43, "relaxation_energy_eV": 1.06, "mean_phonon_energy_meV": 85, "huang_rhys_factor": 12.5, "classical_barrier_to_nonradiative_capture_eV": 1.34, "emission_peak_if_radiative_eV": 2.38, "emission_width_at_300_K_eV": 0.73}}, "bader_charges": {"method": "Bader's partition of r²SCAN's density in our DFT code, on VASP's structures and spins, in units of e. They are usually much smaller than formal charges.", "by_the_cell's_charge": {"+3": {"guest": 3.23, "atom_that_it_replaces": 2.61, "nearest_neighbours": [{"element": "O", "count": 6, "mean_charge": -1.39, "in_the_perfect_crystal": -1.64}]}, "+2": {"guest": 2.87, "atom_that_it_replaces": 2.61, "nearest_neighbours": [{"element": "O", "count": 6, "mean_charge": -1.45, "in_the_perfect_crystal": -1.64}]}, "+1": {"guest": 2.44, "atom_that_it_replaces": 2.61, "nearest_neighbours": [{"element": "O", "count": 6, "mean_charge": -1.5, "in_the_perfect_crystal": -1.64}]}, "0": {"guest": 1.96, "atom_that_it_replaces": 2.61, "nearest_neighbours": [{"element": "O", "count": 6, "mean_charge": -1.53, "in_the_perfect_crystal": -1.64}]}, "−1": {"guest": 1.7, "atom_that_it_replaces": 2.61, "nearest_neighbours": [{"element": "O", "count": 6, "mean_charge": -1.54, "in_the_perfect_crystal": -1.64}]}}}, "second_code": {"method": "Our DFT code repeated the stable states in r²SCAN as single points on VASP's structures and spins, with its own PAW files and its own energies of the elements. It then searched each for a lower electronic state, with the spin free and the atoms held. The structures, the band edges, any change in a larger supercell and any hydrogen-like estimate are taken from the first calculation, so those aren't checked.", "levels_above_valence_band": {"(+3/+2)": {"VASP_eV": 2.55, "dft_eV": 2.69, "difference_as_percent_of_the_gap": 2.3}, "(+2/+1)": {"VASP_eV": 3.43, "dft_eV": 3.55, "difference_as_percent_of_the_gap": 1.9}, "(+1/0)": {"VASP_eV": 4.35, "dft_eV": 4.43, "difference_as_percent_of_the_gap": 1.4}, "(0/−1)": {"VASP_eV": 5.97, "dft_eV": 5.96, "difference_as_percent_of_the_gap": -0.2}}, "formation_energy_from_the_elements_in_mid_gap": {"VASP_eV": 4.54, "dft_eV": 4.17, "difference_as_percent": -8.2}, "search_by_charge": {"+3": "It found no state more than 0.05 eV lower.", "+2": "It found no state more than 0.05 eV lower.", "+1": "It found no state more than 0.05 eV lower.", "0": "It found no state more than 0.05 eV lower.", "−1": "It found no state more than 0.05 eV lower."}}, "g0w0": {"method": "Our DFT code ran G₀W₀ from r²SCAN, without spin–orbit coupling, on the host's own cell, with a k-mesh of 2×2×2, and on the defect's closed shells, with the supercell's 80 sites and one k-point. A closed shell's quasiparticle gives the level with the atoms held, and our own code corrects that for the cell's size, taking its charge as a point. VASP's energy of the relaxation that follows is added where an electron leaves, and subtracted where one arrives. A level that takes several electrons at once is the mean of its steps. These levels weren't converged in the cell's size or checked against measurements, and a d or f level can depend strongly on the functional from which G₀W₀ starts.", "host's_gap_eV": 7.38, "levels": {"(+3/+2)": {"r²SCAN's_level_as_percent_of_HSE06's_gap": 41, "G₀W₀'s_level_above_its_valence_band_eV": 2.87, "as_percent_of_its_gap": 39, "steps": [{"from_charge": 3, "to_charge": 2, "G₀W₀'s_level_with_the_atoms_held_eV": 3.81, "r²SCAN's_relaxation_energy_eV": 0.97, "change_in_a_larger_supercell_eV": 0.03}]}}}}, "HSE06": {"method": {"name": "HSE06 supercell at one k-point, with the atoms relaxed from where r²SCAN left them after a search in PBEsol, and corrected for its size, with r²SCAN's changes of energy in a larger supercell of 160 atoms", "program": "Our DFT code, after the semilocal runs in VASP 6.6.1, with our own scripts for the search, the relaxations and the size correction", "known_error": "As it's run here, against 33 measured levels of 4d and 5d metals on a site (21 in Si or Ge), this method was 0.12 eV off on average, or 10% of the gap (32% at worst), and mostly too high, where guessing mid-gap is 26% off. Any that it didn't find in the gap (6) count as at its edge. That passed our mark. The tests of the method as it's run here weren't blind: the calculation, and our rules for which values count, were refined after results on those cases had been seen, though nothing was fitted to them."}, "values": {"host_band_gap_eV": 6.28, "stable_charges": [3, 2, 1, 0, -1], "transition_levels": [{"charges": "+3/+2", "above_valence_band_eV": 2.48, "below_conduction_band_eV": 3.8}, {"charges": "+2/+1", "above_valence_band_eV": 3.4, "below_conduction_band_eV": 2.89}, {"charges": "+1/0", "above_valence_band_eV": 4.36, "below_conduction_band_eV": 1.93}, {"charges": "0/-1", "above_valence_band_eV": 6.1, "below_conduction_band_eV": 0.18}], "capture_of_a_carrier": {"charge_before": 1, "captures": "hole", "zero_phonon_line_eV": 3.4, "relaxation_energy_eV": 1.05, "mean_phonon_energy_meV": 85, "huang_rhys_factor": 12.3, "classical_barrier_to_nonradiative_capture_eV": 1.31, "emission_peak_if_radiative_eV": 2.35, "emission_width_at_300_K_eV": 0.73}}}, "DD-RSH-CAM": {"method": {"name": "DD-RSH-CAM supercell at one k-point, with the atoms relaxed from where r²SCAN left them after a search in PBEsol, and corrected for its size, with r²SCAN's changes of energy in a larger supercell of 160 atoms", "program": "Our DFT code, after the semilocal runs in VASP 6.6.1, with our own scripts for the search, the relaxations and the size correction", "known_error": "As it's run here, against 31 measured levels of 4d and 5d metals on a site (21 in Si or Ge), this method was 0.17 eV off on average, or 13% of the gap (32% at worst), and mostly too high, where guessing mid-gap is 25% off. Any that it didn't find in the gap (6) count as at its edge. That passed our mark. It gave no value for 2 more. The tests of the method as it's run here weren't blind: the calculation, and our rules for which values count, were refined after results on those cases had been seen, though nothing was fitted to them."}, "values": {"host_band_gap_eV": 8.08, "stable_charges": [3, 2, 1, 0, -1, -2, -3], "transition_levels": [{"charges": "+3/+2", "above_valence_band_eV": 3.4, "below_conduction_band_eV": 4.68}, {"charges": "+2/+1", "above_valence_band_eV": 4.36, "below_conduction_band_eV": 3.72}, {"charges": "+1/0", "above_valence_band_eV": 5.38, "below_conduction_band_eV": 2.69}, {"charges": "0/-1", "above_valence_band_eV": 7.48, "below_conduction_band_eV": 0.6}, {"charges": "-1/-2", "above_valence_band_eV": 7.88, "below_conduction_band_eV": 0.2}, {"charges": "-2/-3", "above_valence_band_eV": 7.99, "below_conduction_band_eV": 0.09}], "capture_of_a_carrier": {"charge_before": 1, "captures": "hole", "zero_phonon_line_eV": 4.36, "relaxation_energy_eV": 1.17, "mean_phonon_energy_meV": 87, "huang_rhys_factor": 13.4, "classical_barrier_to_nonradiative_capture_eV": 2.18, "emission_peak_if_radiative_eV": 3.19, "emission_width_at_300_K_eV": 0.78}}}}, "agreement": "The functionals r²SCAN, HSE06 and DD-RSH-CAM agree that this defect can turn positive (a donor level) or negative (an acceptor level), but not on its charges: in r²SCAN and HSE06 it is stable at a charge of +3, +2, +1, 0 and −1; in DD-RSH-CAM at +3, +2, +1, 0, −1, −2 and −3. A level counts here however deep it is, and needn't dope the crystal. Of the levels that can be compared, (0/−1) differs most: r²SCAN, HSE06 and DD-RSH-CAM put it 96%, 97% and 93% of the way up their gaps, and differ by 4% of the gap. These results aren't independent: the hybrids start from r²SCAN's structures and spins, or from each other's, and try no other charge, and r²SCAN takes HSE06's band edges.", "formation_energy_from_the_elements_in_mid_gap": {"about": "The guest comes from its element at 0 K, and any atom that it replaces returns to its own, so no compound limits their chemical potentials. The Fermi level is in the middle of HSE06's gap, and each method has its own lowest charge there. The elements have r²SCAN's structures and magnetic orders in each method, but for weak moments and moves worth under 0.05 eV, and any change that r²SCAN found in a larger supercell is added in each. Unless it's noted otherwise, the r²SCAN and rev-vdW-DF2 values are VASP's, shifted by our DFT code's difference from it on single points in r²SCAN. The HSE06 value comes from the same code and supercells as its levels, with no dispersion forces. The rev-vdW-DF2 value comes from single points in VASP on r²SCAN's structures and spins, at each charge within 0.5 eV of the lowest in r²SCAN. HSE06's and rev-vdW-DF2's formation energies haven't been checked against measurements. HSE06's value rests on elemental W, and a hybrid is poorly suited to a metal with partly filled d bands. The shift of VASP's values is 0.37 eV downwards.", "r²SCAN": {"program": "VASP, shifted towards our DFT code", "charge": 2, "energy_eV": 4.17}, "HSE06": {"program": "our DFT code", "charge": 2, "energy_eV": 4.19, "by_charge_with_fermi_level_at_valence_band_top_eV": {"+3": -4.57, "+2": -2.09, "+1": 1.31, "0": 5.66, "−1": 11.77}}, "rev-vdW-DF2": {"program": "VASP, shifted towards our DFT code", "charge": 2, "energy_eV": 4.28}, "agreement": {"on_the_sign": "they agree", "spread_eV": 0.11, "spread_as_percent_of_the_mean_size": 3}}, "explaining_quantities": {"about": "These are for the first supercell, and the charges that came out stable, except those whose energy is only an estimate. Each functional relaxes from the last one's structure, and stops once it's predicted to gain under 8 meV more (16 in r²SCAN, after its first step), so distances may be a few hundredths of an Å off its own minimum, or still the last one's. One k-point can split bonds that should be equal, by as much as 6% for a soft centre in a narrow gap, and so a splitting of that size doesn't show a real distortion. A guest's move off its site may be false too. Orbitals are Kohn–Sham ones at the supercell's one k-point, which misses the band edges, and count from that functional's own valence-band top with no correction for the cell's charge, so they aren't transition levels. The nearest atoms needn't all be bonded.", "host_band_edges_on_r²SCAN's_structure_with_the_mean_potentials_aligned": {"r²SCAN": {"valence_band_top_eV": 0.0, "conduction_band_bottom_eV": 5.12}, "HSE06": {"valence_band_top_eV": -0.83, "conduction_band_bottom_eV": 5.42}}, "host_static_permittivity_in_r²SCAN_principal_values": [11.2, 11.2, 11.2], "r²SCAN": {"moments_and_shares": "within VASP's atomic spheres", "nearest_atoms_of_the_replaced_atom_Å": {"O": [1.92, 1.92, 1.92, 1.92, 1.92, 1.92]}, "by_charge": {"+3": {"no_atom_moved_in_this_functional": true, "nearest_atoms_Å": {"O": [1.91, 1.91, 1.91, 1.91, 1.91, 1.91]}, "guest_off_its_site_Å": 0.0, "largest_move_of_a_host_atom_Å": 0.15, "the_cell's_moment_μB": 0, "highest_filled_orbital": {"eV": -0.2, "percent_on_the_guest": 0}, "lowest_empty_orbital": {"eV": 2.54, "percent_on_the_guest": 74}}, "+2": {"no_atom_moved_in_this_functional": true, "nearest_atoms_Å": {"O": [1.93, 1.93, 1.98, 1.98, 1.98, 1.98]}, "guest_off_its_site_Å": 0.0, "largest_move_of_a_host_atom_Å": 0.12, "the_cell's_moment_μB": 1, "moment_on_the_guest_μB": 0.84, "highest_filled_orbital": {"eV": 2.53, "percent_on_the_guest": 74}, "lowest_empty_orbital": {"eV": 3.26, "percent_on_the_guest": 76}}, "+1": {"nearest_atoms_Å": {"O": [2.01, 2.01, 2.02, 2.02, 2.08, 2.08]}, "guest_off_its_site_Å": 0.0, "largest_move_of_a_host_atom_Å": 0.17, "the_cell's_moment_μB": 2, "moment_on_the_guest_μB": 1.69, "highest_filled_orbital": {"eV": 3.03, "percent_on_the_guest": 76}, "lowest_empty_orbital": {"eV": 3.73, "percent_on_the_guest": 78}}, "0": {"nearest_atoms_Å": {"O": [2.11, 2.11, 2.11, 2.11, 2.11, 2.11]}, "guest_off_its_site_Å": 0.0, "largest_move_of_a_host_atom_Å": 0.2, "the_cell's_moment_μB": 3, "moment_on_the_guest_μB": 2.5, "highest_filled_orbital": {"eV": 3.58, "percent_on_the_guest": 79}, "lowest_empty_orbital": {"eV": 5.36, "percent_on_the_guest": 0}}, "-1": {"nearest_atoms_Å": {"O": [2.08, 2.08, 2.08, 2.15, 2.15, 2.15]}, "guest_off_its_site_Å": 0.23, "largest_move_of_a_host_atom_Å": 0.32, "the_cell's_moment_μB": 2, "moment_on_the_guest_μB": 1.91, "highest_filled_orbital": {"eV": 4.02, "percent_on_the_guest": 36}, "lowest_empty_orbital": {"eV": 5.39, "percent_on_the_guest": 1}}}}, "HSE06": {"moments_and_shares": "Hirshfeld's and Voronoi's, in our DFT code", "nearest_atoms_of_the_replaced_atom_Å": {"O": [1.93, 1.93, 1.92, 1.93, 1.93, 1.93]}, "by_charge": {"+3": {"nearest_atoms_Å": {"O": [1.9, 1.9, 1.9, 1.9, 1.9, 1.9]}, "guest_off_its_site_Å": 0.0, "largest_move_of_a_host_atom_Å": 0.15, "the_cell's_moment_μB": 0, "highest_filled_orbital": {"eV": -0.21, "percent_on_the_guest": 0}, "lowest_empty_orbital": {"eV": 3.92, "percent_on_the_guest": 58}}, "+2": {"nearest_atoms_Å": {"O": [1.92, 1.92, 1.97, 1.97, 1.98, 1.98]}, "guest_off_its_site_Å": 0.0, "largest_move_of_a_host_atom_Å": 0.13, "the_cell's_moment_μB": 1, "moment_on_the_guest_μB": 0.74, "highest_filled_orbital": {"eV": 2.59, "percent_on_the_guest": 58}, "lowest_empty_orbital": {"eV": 4.64, "percent_on_the_guest": 60}}, "+1": {"nearest_atoms_Å": {"O": [2.0, 2.0, 2.0, 2.0, 2.07, 2.07]}, "guest_off_its_site_Å": 0.0, "largest_move_of_a_host_atom_Å": 0.15, "the_cell's_moment_μB": 2, "moment_on_the_guest_μB": 1.51, "highest_filled_orbital": {"eV": 3.27, "percent_on_the_guest": 61}, "lowest_empty_orbital": {"eV": 5.29, "percent_on_the_guest": 62}}, "0": {"nearest_atoms_Å": {"O": [2.09, 2.09, 2.09, 2.09, 2.1, 2.1]}, "guest_off_its_site_Å": 0.0, "largest_move_of_a_host_atom_Å": 0.18, "the_cell's_moment_μB": 3, "moment_on_the_guest_μB": 2.26, "highest_filled_orbital": {"eV": 3.9, "percent_on_the_guest": 64}, "lowest_empty_orbital": {"eV": 6.52, "percent_on_the_guest": 0}}, "-1": {"nearest_atoms_Å": {"O": [2.07, 2.07, 2.08, 2.13, 2.13, 2.14]}, "guest_off_its_site_Å": 0.22, "largest_move_of_a_host_atom_Å": 0.3, "the_cell's_moment_μB": 2, "moment_on_the_guest_μB": 1.79, "highest_filled_orbital": {"eV": 4.72, "percent_on_the_guest": 22}, "lowest_empty_orbital": {"eV": 6.56, "percent_on_the_guest": 1}}}}, "DD-RSH-CAM": {"moments_and_shares": "Hirshfeld's and Voronoi's, in our DFT code", "nearest_atoms_of_the_replaced_atom_Å": {"O": [1.92, 1.92, 1.92, 1.92, 1.92, 1.92]}, "by_charge": {"+3": {"nearest_atoms_Å": {"O": [1.89, 1.89, 1.89, 1.89, 1.89, 1.89]}, "guest_off_its_site_Å": 0.0, "largest_move_of_a_host_atom_Å": 0.17, "the_cell's_moment_μB": 0, "highest_filled_orbital": {"eV": -0.2, "percent_on_the_guest": 0}, "lowest_empty_orbital": {"eV": 5.78, "percent_on_the_guest": 58}}, "+2": {"nearest_atoms_Å": {"O": [1.91, 1.91, 1.97, 1.97, 1.97, 1.97]}, "guest_off_its_site_Å": 0.0, "largest_move_of_a_host_atom_Å": 0.14, "the_cell's_moment_μB": 1, "moment_on_the_guest_μB": 0.76, "highest_filled_orbital": {"eV": 2.55, "percent_on_the_guest": 58}, "lowest_empty_orbital": {"eV": 6.51, "percent_on_the_guest": 60}}, "+1": {"nearest_atoms_Å": {"O": [1.99, 1.99, 2.0, 2.0, 2.06, 2.06]}, "guest_off_its_site_Å": 0.0, "largest_move_of_a_host_atom_Å": 0.14, "the_cell's_moment_μB": 2, "moment_on_the_guest_μB": 1.54, "highest_filled_orbital": {"eV": 3.29, "percent_on_the_guest": 62}, "lowest_empty_orbital": {"eV": 7.21, "percent_on_the_guest": 62}}, "0": {"nearest_atoms_Å": {"O": [2.09, 2.09, 2.09, 2.09, 2.09, 2.1]}, "guest_off_its_site_Å": 0.0, "largest_move_of_a_host_atom_Å": 0.18, "the_cell's_moment_μB": 3, "moment_on_the_guest_μB": 2.32, "highest_filled_orbital": {"eV": 4.01, "percent_on_the_guest": 65}, "lowest_empty_orbital": {"eV": 8.33, "percent_on_the_guest": 0}}, "-1": {"nearest_atoms_Å": {"O": [2.09, 2.09, 2.09, 2.12, 2.12, 2.12]}, "guest_off_its_site_Å": 0.12, "largest_move_of_a_host_atom_Å": 0.26, "the_cell's_moment_μB": 2, "moment_on_the_guest_μB": 2.13, "highest_filled_orbital": {"eV": 5.75, "percent_on_the_guest": 9}, "lowest_empty_orbital": {"eV": 8.35, "percent_on_the_guest": 0}}, "-2": {"nearest_atoms_Å": {"O": [2.09, 2.1, 2.13, 2.18, 2.21, 2.23]}, "guest_off_its_site_Å": 0.3, "largest_move_of_a_host_atom_Å": 0.46, "the_cell's_moment_μB": 1, "moment_on_the_guest_μB": 0.98, "highest_filled_orbital": {"eV": 5.63, "percent_on_the_guest": 55}, "lowest_empty_orbital": {"eV": 8.37, "percent_on_the_guest": 0}}, "-3": {"nearest_atoms_Å": {"O": [2.09, 2.1, 2.13, 2.18, 2.2, 2.22]}, "guest_off_its_site_Å": 0.32, "largest_move_of_a_host_atom_Å": 0.45, "the_cell's_moment_μB": 2, "moment_on_the_guest_μB": 0.96, "highest_filled_orbital": {"eV": 5.87, "percent_on_the_guest": 0}, "lowest_empty_orbital": {"eV": 8.59, "percent_on_the_guest": 1}}}}}, "structure": {"host": {"relaxed_in": "r²SCAN", "relaxed_by": "our DFT code", "cell": {"a": 12.01}, "sites": [["Y", "24c", 0.125, 0, 0.25], ["Al", "16a", 0, 0, 0], ["Al", "24d", 0.375, 0, 0.25], ["O", "96h", 0.0307, 0.0504, 0.649]], "starting_structure": "a measured one from the Crystallography Open Database"}, "defect_in_r²SCAN": {"supercell_vectors_Å": [[6.005, 6.005, -6.005], [6.005, 6.005, 6.005], [6.005, -6.005, -6.005]], "the_16_nearest_atoms_from_the_guest_by_charge_Å": {"+3": [["O", -0.39, 0.55, 1.79], ["O", 1.79, -0.39, 0.55], ["O", -0.55, -1.79, 0.39], ["O", 0.55, 1.79, -0.39], ["O", 0.39, -0.55, -1.79], ["O", -1.79, 0.39, -0.55], ["Al", -1.54, -0.03, 3.08], ["Al", -3.08, 1.54, 0.03], ["Al", -0.03, 3.08, -1.54], ["Al", 0.03, -3.08, 1.54], ["Al", 3.08, -1.54, -0.04], ["Al", 1.54, 0.03, -3.08], ["Y", 1.55, 0.01, 3.14], ["Y", 0.01, 3.14, 1.55], ["Y", 3.14, 1.55, 0.01], ["Y", -0.01, -3.14, -1.55]], "+2": [["O", -1.8, 0.41, -0.56], ["O", 1.8, -0.41, 0.56], ["O", -0.38, 0.61, 1.84], ["O", 0.59, 1.85, -0.38], ["O", 0.38, -0.61, -1.84], ["O", -0.59, -1.85, 0.38], ["Al", 1.53, 0.02, -3.06], ["Al", -1.53, -0.02, 3.07], ["Al", 0.02, -3.07, 1.53], ["Al", -0.02, 3.07, -1.53], ["Al", -3.08, 1.54, 0.03], ["Al", 3.08, -1.54, -0.03], ["Y", 3.1, 1.54, 0.01], ["Y", 0.02, 3.1, 1.54], ["Y", -0.02, -3.1, -1.53], ["Y", -3.1, -1.54, -0.01]], "+1": [["O", -1.87, 0.38, -0.64], ["O", 1.87, -0.38, 0.65], ["O", 0.64, 1.87, -0.38], ["O", -0.64, -1.87, 0.38], ["O", 0.37, -0.69, -1.93], ["O", -0.37, 0.69, 1.93], ["Al", -0.01, 3.07, -1.53], ["Al", 0.01, -3.07, 1.53], ["Al", 3.07, -1.53, -0.02], ["Al", -3.07, 1.53, 0.02], ["Y", 0.01, 3.07, 1.53], ["Al", 1.53, 0.0, -3.07], ["Al", -1.52, 0.0, 3.07], ["Y", -0.01, -3.07, -1.54], ["Y", -1.52, -0.03, -3.08], ["Y", 1.52, 0.03, 3.08]], "0": [["O", 0.72, 1.95, -0.38], ["O", 0.38, -0.72, -1.95], ["O", -1.95, 0.38, -0.72], ["O", 1.95, -0.38, 0.72], ["O", -0.72, -1.95, 0.38], ["O", -0.38, 0.72, 1.95], ["Y", 3.04, 1.51, 0.02], ["Y", -3.04, -1.51, -0.02], ["Y", 0.02, 3.04, 1.51], ["Y", -1.51, -0.02, -3.04], ["Y", -0.02, -3.04, -1.51], ["Y", 1.52, 0.02, 3.04], ["Al", 1.52, 0.0, -3.07], ["Al", -1.52, 0.0, 3.07], ["Al", 3.07, -1.52, 0.0], ["Al", -3.07, 1.52, 0.0]], "-1": [["O", -1.86, 0.71, -0.58], ["O", 0.71, -0.58, -1.86], ["O", -0.59, -1.86, 0.72], ["O", 1.98, -0.28, 0.78], ["O", 0.78, 1.98, -0.28], ["O", -0.28, 0.78, 1.98], ["Y", -1.34, 0.07, -2.78], ["Y", -2.78, -1.34, 0.07], ["Y", 0.07, -2.78, -1.34], ["Al", 3.18, -1.39, 0.13], ["Al", 0.13, 3.19, -1.39], ["Al", -1.39, 0.13, 3.19], ["Al", -3.02, 1.72, 0.18], ["Al", 1.72, 0.18, -3.02], ["Al", 0.18, -3.02, 1.72], ["Y", 0.11, 3.12, 1.62]]}}}, "notes": {"on all the methods": ["Charges from +3 to −3 were calculated, in a supercell of 80 atoms whose images lie 10.4 Å apart. There, at one mean-value k-point, away from Γ, VASP relaxed 100 defect structures with PBEsol, and then, with r²SCAN, the best at each charge that the defect held. A relaxation stops, often at its first step in the second functional, once it is predicted to gain under 4 meV more in the first or 8 meV in the second (16 after its first step), and that gain is counted. One that runs out of steps may have up to 50 meV left. The size correction (after Kumagai and Oba) uses a static permittivity of 11.2. Of the structures in PBEsol, 32 began from random distortions on the reported site, at charges of +3, +2, +1, 0, −1 and −2. Where PBEsol left other forms near the best there, the lowest few were relaxed in r²SCAN too. Last, six in PBEsol began from the best structure of a nearby charge. That stage found no clearly lower state that is counted. Each of two sites of Al had its own search through the charges. The numbers here are for the site Al1, on which the defect costs least in r²SCAN, to within 0.05 eV, at a charge of 0.", "The levels on the other site are only for information, and are from r²SCAN's energies in the first supercell, counted from HSE06's valence-band top. On Al2 it costs 1.12 eV more in mid-gap, and has (+3/+2) at 2.69 eV; (+2/+1) at 3.61 eV; (+1/0) at 4.78 eV; (0/−1) at 5.61 eV; (−1/−2) at 6.15 eV.", "Only the nearest neighbours are listed, so longer bonds may be left out.", "An element's sites are numbered in the order in which the structure lists them.", "Every value leaves out spin–orbit coupling, which in r²SCAN hardly changes the host's gap. It is strong in the 5d shell of W, so any level or spin that involves that shell is less sure.", "The host was relaxed with its symmetry kept. On a coarser k-mesh that both codes took, VASP's gap with the supercell's PAW files differs from our DFT code's in HSE06 by +0.012 eV (+0.2%).", "DD-RSH-CAM's share of exact exchange comes from the electronic permittivity in r²SCAN, and wasn't made self-consistent. Fitted to the screening in the random-phase approximation on r²SCAN's bands, its inverse range is 1.45 Å⁻¹.", "The search can still miss a lower structure. In 91 settled defects of a random sample, twelve further random starting structures at each charge that they held lowered the least energy at some Fermi level by over 0.1 eV in 11, in r²SCAN's first supercell. The median of those falls was 0.4 eV (17% of the gap), and the largest 1.9 eV. Counting unstable charges too, 27 of 424 states fell by over 0.1 eV. This record's values include no such further random structures.", "To scale any error here, 0.1 eV is 1.6% of this crystal's gap in HSE06. The tests and other runs of ours that the methods' notes cite mostly used earlier builds of the programs."], "on r²SCAN": ["Aligned by the mean electrostatic potential, HSE06's valence-band top lies 0.83 eV below r²SCAN's, and its conduction-band bottom 0.31 eV above r²SCAN's, whose gap is 5.12 eV with the supercell's settings. Unless it is said below, a deep level stays put while those edges move, so its depth changes by that edge's shift.", "With r²SCAN, VASP also relaxed the states that are stable or nearly so in a larger supercell, of 160 atoms whose images lie 12.0 Å apart, and corrected them likewise. That changed their energies by −0.01 eV at +3, +0.02 eV at +2, 0.00 eV at +1, −0.03 eV at 0, −0.04 eV at −1 and −0.02 eV at −2. The results include those changes, while the structures and the relaxation that follows a capture are the first cell's. Any other charge takes the change of the nearest one that was repeated. Counting from the valence-band top, the first cell alone gave (+3/+2) at 2.51 eV; (+2/+1) at 3.46 eV; (+1/0) at 4.38 eV; (0/−1) at 5.98 eV.", "At a charge of +3, it has 6 O at 1.91 Å, where Al had 6 O at 1.92 Å. At a charge of +2, with one unpaired electron and 86% of the atoms' spin on one W, it has 6 O at 1.93 to 1.98 Å, where Al had 6 O at 1.92 Å. At a charge of +1, with two unpaired electrons and 88% of the atoms' spin on one W, it has 6 O at 2.01 to 2.08 Å, where Al had 6 O at 1.92 Å. At a charge of 0, with three unpaired electrons and 88% of the atoms' spin on one W, it has 6 O at 2.11 Å, where Al had 6 O at 1.92 Å. At a charge of −1, with two unpaired electrons and 84% of the atoms' spin on one W, it has 6 O at 2.08 to 2.15 Å, where Al had 6 O at 1.92 Å.", "At a charge of +1 the defect can capture a hole from the valence-band top, which frees 3.43 eV. The atoms then move, by 1.3 amu^½ Å in mass-weighted distance, and give 1.06 eV to phonons, so the emission peaks at 2.38 eV. Of that relaxation, 0.38 eV is the correction for the cell's size, mostly for the ions' polarisation beyond it. The motion and its forces are only those within the cell. By the forces that set off that motion, the phonons' mean energy is 85 meV, and so the Huang–Rhys factor is 12. That makes the band 0.70 eV wide at half its height in the cold, and 0.73 eV at 300 K. The two states' parabolas cross 1.3 eV up, which is the classical barrier to capture without light. Any error in HSE06's gap passes into these energies. Stiff modes rule the phonons' mean energy, so the Huang–Rhys factor is a lower bound. This isn't the light of a transition within W's own d or f shells, which wasn't calculated. The hole is taken from its band's edge, though by this method it first traps itself in this crystal, by 0.66 eV, which would lower the zero-phonon line by as much. In our tests of an earlier version of this method in GaN, emission peaks were 0.15 to 0.9 eV too low, or 4 to 26% of its gap.", "Where W has a partly filled d or f shell, its levels are less sure, since r²SCAN misplaces such a shell.", "O₂ is taken as no richer than at 1000 K and 1 bar, and all else is at 0 K. With the Fermi level less than 2.74 eV above the valence-band top its energy is below zero, so it would form until it had pushed the Fermi level back.", "At a charge of −2 and −3, where it isn't stable, the last carriers may be the band's own, which only so small a cell holds near the defect. The size correction reaches 1.9 eV in the first supercell, so the energy at a charge of +3 is less sure. The level (0/−1) lies inside r²SCAN's own conduction band, and would leave the gap if it moved with that edge to HSE06's. By this method, the last electron at a charge of −1 is bound hardly more deeply, if at all, than one that traps itself in the perfect crystal, which gains perhaps 0.25 eV with its self-interaction avoided. So it may belong or pass to the host, and that charge may not be stable. HSE06 often makes so wide a gap too narrow, by a few tenths of an eV or, in the widest, by over 2 eV, so levels may lie further from one edge or both than is given, and one just inside the true gap may be missed. The edges' error also passes into the formation energies of charged states, and of those with a shallow or localised carrier.", "The chemical potentials rest on energies at 0 K in r²SCAN, by our DFT code, of the elements, the host and any competing phases, each relaxed within its symmetry and searched for lower magnetic states in small cells. Those phases were picked from lists of known and predicted crystals by earlier calculations and learned potentials' estimates, so one may have been missed. Unmeasured cells that seem to be only the host with a little of the guest weren't counted."], "on HSE06": ["Our DFT code then relaxed the perfect cell and seven of the defect's structures in HSE06, on the same lattice. The perfect cell's atoms moved by up to 0.01 Å, which gained 0.02 eV, and the defect's structures were given the same moves beforehand. The valence-band top and the gap of 6.28 eV are HSE06's by our DFT code for the crystal's own cell, whose atoms were relaxed likewise, but on a k-mesh and with its symmetry kept. That widened the gap by 0.03 eV.", "At each structure's end our DFT code searched for a lower electronic state, with the net spin free. The atoms were held in that search, so it can miss a state that is lower only once they have moved. For the states that count it found none more than 0.03 eV lower.", "With r²SCAN, VASP also relaxed the states that are stable or nearly so in a larger supercell, of 160 atoms whose images lie 12.0 Å apart, and corrected them likewise. That changed their energies by −0.01 eV at +3, +0.02 eV at +2, 0.00 eV at +1, −0.03 eV at 0, −0.04 eV at −1 and −0.02 eV at −2. HSE06 wasn't run in that cell, and its energies at those charges are given the same changes. Any other charge takes the change of the nearest one that was repeated.", "As the Fermi level rises through the gap, the defect's charge goes from +3 to +2, then +1, then 0, then −1. (+3/+2) lies 2.48 eV above the valence-band top and 3.80 eV below the conduction-band bottom. (+2/+1) lies 3.40 eV above the valence-band top and 2.89 eV below the conduction-band bottom. (+1/0) lies 4.36 eV above the valence-band top and 1.93 eV below the conduction-band bottom. (0/−1) lies 6.10 eV above the valence-band top and 0.18 eV below the conduction-band bottom.", "Counting from the valence-band top, the study from r²SCAN's energies, in HSE06's gap of 6.25 eV on r²SCAN's structure, has (+3/+2) at 2.55 eV; (+2/+1) at 3.43 eV; (+1/0) at 4.35 eV; (0/−1) at 5.97 eV.", "At a charge of +3, it has 6 O at 1.90 Å, where Al had 6 O at 1.93 Å. At a charge of +2, with one unpaired electron and 74% of the atoms' spin on one W, it has 6 O at 1.92 to 1.98 Å, where Al had 6 O at 1.93 Å. At a charge of +1, with two unpaired electrons and 75% of the atoms' spin on one W, it has 6 O at 2.00 to 2.07 Å, where Al had 6 O at 1.93 Å. At a charge of 0, with three unpaired electrons and 75% of the atoms' spin on one W, it has 6 O at 2.09 Å, where Al had 6 O at 1.93 Å. At a charge of −1, with two unpaired electrons and 72% of the atoms' spin on one W, it has 6 O at 2.07 to 2.14 Å, where Al had 6 O at 1.93 Å.", "The defect's own relaxation in HSE06 gained 0.03 eV at +3, 0.01 eV at +2, 0.03 eV at +1, 0.03 eV at 0, 0.03 eV at −1, 0.02 eV at −2 and 0.02 eV at −3.", "At a charge of +1 the defect can capture a hole from the valence-band top, which frees 3.40 eV. The atoms then move, by 1.3 amu^½ Å in mass-weighted distance, and give 1.05 eV to phonons, so the emission peaks at 2.35 eV. Of that relaxation, 0.40 eV is the correction for the cell's size, mostly for the ions' polarisation beyond it. The motion and its forces are only those within the cell. By the forces that set off that motion, the phonons' mean energy is 85 meV, and so the Huang–Rhys factor is 12. That makes the band 0.71 eV wide at half its height in the cold, and 0.73 eV at 300 K. The two states' parabolas cross 1.3 eV up, which is the classical barrier to capture without light. Any error in HSE06's gap passes into these energies. Stiff modes rule the phonons' mean energy, so the Huang–Rhys factor is a lower bound. This isn't the light of a transition within W's own d or f shells, which wasn't calculated. This hybrid's light, as it's calculated here, wasn't checked against measurement.", "Where W has a partly filled d or f shell, its levels are less sure, since its starting structures and spins come from semilocal functionals, and a hybrid too can misplace such a shell.", "In the study in r²SCAN, the last electron at a charge of −1 is bound hardly more deeply, if at all, than one that traps itself in the perfect crystal, which gains perhaps 0.25 eV with its self-interaction avoided. So it may belong or pass to the host, and that charge may not be stable. HSE06 often makes so wide a gap too narrow, by a few tenths of an eV or, in the widest, by over 2 eV, so levels may lie further from one edge or both than is given, and one just inside the true gap may be missed."], "on DD-RSH-CAM": ["Our DFT code then relaxed the perfect cell and eight of the defect's structures in DD-RSH-CAM, on the same lattice. The perfect cell's atoms moved by up to 0.02 Å, which gained 0.08 eV, and the defect's structures were given the same moves beforehand. The valence-band top and the gap of 8.08 eV are DD-RSH-CAM's by our DFT code for the crystal's own cell, whose atoms were relaxed likewise, but on a k-mesh and with its symmetry kept. That widened the gap by 0.01 eV. DD-RSH-CAM's share of exact exchange falls from 100% at short range to 29% at long range, which is the inverse of the crystal's electronic permittivity, and is half way between at 0.3 Å.", "At each structure's end our DFT code searched for a lower electronic state, with the net spin free. The atoms were held in that search, so it can miss a state that is lower only once they have moved. For the states that count it found none more than 0.03 eV lower.", "With r²SCAN, VASP also relaxed the states that are stable or nearly so in a larger supercell, of 160 atoms whose images lie 12.0 Å apart, and corrected them likewise. That changed their energies by −0.01 eV at +3, +0.02 eV at +2, 0.00 eV at +1, −0.03 eV at 0, −0.04 eV at −1 and −0.02 eV at −2. DD-RSH-CAM wasn't run in that cell, and its energies at those charges are given the same changes. Any other charge takes the change of the nearest one that was repeated.", "As the Fermi level rises through the gap, the defect's charge goes from +3 to +2, then +1, then 0, then −1, then −2, then −3. (+3/+2) lies 3.40 eV above the valence-band top and 4.68 eV below the conduction-band bottom. (+2/+1) lies 4.36 eV above the valence-band top and 3.72 eV below the conduction-band bottom. (+1/0) lies 5.38 eV above the valence-band top and 2.69 eV below the conduction-band bottom. (0/−1) lies 7.48 eV above the valence-band top and 0.60 eV below the conduction-band bottom. (−1/−2) lies 7.88 eV above the valence-band top and 0.20 eV below the conduction-band bottom. (−2/−3) lies 7.99 eV above the valence-band top and 0.09 eV below the conduction-band bottom.", "Counting from the valence-band top, the study from r²SCAN's energies, in HSE06's gap of 6.3 eV, has (+3/+2) at 2.55 eV; (+2/+1) at 3.43 eV; (+1/0) at 4.35 eV; (0/−1) at 5.97 eV. That puts (+3/+2) 3.71 eV, (+2/+1) 2.82 eV, (+1/0) 1.91 eV and (0/−1) 0.28 eV below HSE06's conduction-band bottom.", "At a charge of +3, it has 6 O at 1.89 Å, where Al had 6 O at 1.92 Å. At a charge of +2, with one unpaired electron and 76% of the atoms' spin on one W, it has 6 O at 1.91 to 1.97 Å, where Al had 6 O at 1.92 Å. At a charge of +1, with two unpaired electrons and 77% of the atoms' spin on one W, it has 6 O at 1.99 to 2.06 Å, where Al had 6 O at 1.92 Å. At a charge of 0, with three unpaired electrons and 78% of the atoms' spin on one W, it has 6 O at 2.09 Å, where Al had 6 O at 1.92 Å. At a charge of −1, with two unpaired electrons and 68% of the atoms' spin on one W, it has 6 O at 2.09 to 2.12 Å, where Al had 6 O at 1.92 Å.", "The defect's own relaxation in DD-RSH-CAM gained 0.09 eV at +3, 0.04 eV at +2, 0.04 eV at +1, 0.03 eV at 0, 0.09 eV at −1, 0.04 eV at −2 and 0.07 eV at −3.", "At a charge of +1 the defect can capture a hole from the valence-band top, which frees 4.36 eV. The atoms then move, by 1.5 amu^½ Å in mass-weighted distance, and give 1.17 eV to phonons, so the emission peaks at 3.19 eV. Of that relaxation, 0.43 eV is the correction for the cell's size, mostly for the ions' polarisation beyond it. The motion and its forces are only those within the cell. By the forces that set off that motion, the phonons' mean energy is 87 meV, and so the Huang–Rhys factor is 13. That makes the band 0.75 eV wide at half its height in the cold, and 0.78 eV at 300 K. The two states' parabolas cross 2.2 eV up, which is the classical barrier to capture without light. Any error in DD-RSH-CAM's gap passes into these energies. Stiff modes rule the phonons' mean energy, so the Huang–Rhys factor is a lower bound. This isn't the light of a transition within W's own d or f shells, which wasn't calculated. This hybrid's light, as it's calculated here, wasn't checked against measurement.", "Where W has a partly filled d or f shell, its levels are less sure, since its starting structures and spins come from semilocal functionals, and a hybrid too can misplace such a shell. That near the conduction-band bottom, and at so high a charge, (−1/−2) and (−2/−3) may not lie in the gap at all, given the error of the correction for the cell's size.", "The charge −2 is stable by only 0.06 eV, which is within this method's error, so it may not be stable at all. In the study in r²SCAN, the last electron at a charge of −1, −2 and −3 is bound hardly more deeply, if at all, than one that traps itself in the perfect crystal, which gains perhaps 0.25 eV with its self-interaction avoided. So it may belong or pass to the host, and those charges may not be stable. In our tests on oxides of Zn, Cd or main-group metals, DD-RSH-CAM's gap was usually wider than the measured one, in nine of them by 0.7 eV on average. So this gap may be too wide, and levels may lie nearer one edge or both than is given."]}, "run_times": ["HSE06 single point, with a search for lower states, in our DFT code, 2 runs (80 atoms): 205 to 2,119 s each on 8 vCPUs (AMD EPYC, Intel Xeon).", "HSE06 relaxation, with a search for lower states, in our DFT code, 8 runs (80 atoms): 130 to 2,533 s each on 8 vCPUs (AMD EPYC, Intel Xeon).", "HSE06 band edges of the host in our DFT code (80 atoms): 66 s on 16 vCPUs (AMD EPYC).", "HSE06 relaxation of the host's own cell in our DFT code (80 atoms): 94 s on 8 vCPUs (AMD EPYC).", "HSE06 band edges of the host in our DFT code (80 atoms): 434 s on 8 vCPUs (Intel Xeon).", "DD-RSH-CAM single point, with a search for lower states, in our DFT code, 2 runs (80 atoms): 325 to 2,765 s each on 8 vCPUs (AMD EPYC, Intel Xeon).", "DD-RSH-CAM relaxation, with a search for lower states, in our DFT code, 9 runs (80 atoms): 237 to 6,516 s each on 8 vCPUs (AMD EPYC, Intel Xeon).", "DD-RSH-CAM band edges of the host in our DFT code (80 atoms): 80 s on 16 vCPUs (AMD EPYC).", "DD-RSH-CAM relaxation of the host's own cell in our DFT code (80 atoms): 570 s on 8 vCPUs (Intel Xeon).", "DD-RSH-CAM band edges of the host in our DFT code (80 atoms): 540 s on 8 vCPUs (Intel Xeon).", "HSE06 single point of a reference in our DFT code, 2 runs (1 atoms): 11 to 19 s each on 8 vCPUs (AMD EPYC).", "r²SCAN single point, with a search for lower states, in our DFT code, 6 runs (80 atoms): 51 to 528 s each on 8 vCPUs (AMD EPYC, Intel Xeon).", "r²SCAN single point of a reference in our DFT code, 2 runs (1 atoms): 3 to 4 s each on 8 vCPUs (AMD EPYC).", "G₀W₀ of the host in our DFT code (80 atoms): 156 s on 16 vCPUs (Intel Xeon).", "G₀W₀ of a doped supercell in our DFT code (80 atoms): 52 s on 16 vCPUs (AMD EPYC)."]}